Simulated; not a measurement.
{"formula": "Ba3Pd2Ga4", "space_group": "P-6m2", "property": "optical response and colour of a metal", "method": {"name": "r²SCAN", "program": "dft", "known_error": "In our tests on 21 metals, its reflectance near 633 nm missed the measured one by 4 percentage points in the median, but by 19 to 28 in copper, TiN and AuAl₂, and in an earlier test by 38 in VN."}, "notes": ["The spectrum is that of independent particles, without local fields or spin–orbit coupling. The free electrons' damping isn't calculated, but taken as 0.1 eV. The transitions between bands are smeared by 0.1 eV, and their lifetimes, which would smooth peaks and dips, are left out.", "A reflectance is a flat surface's at normal incidence, and the colour is that of its mirror reflection in daylight. They and ε are means over polarisations. The film is free-standing and has that mean ε, and the sunlight is AM1.5G. The sphere is far smaller than the wavelength, and a value for a range is a mean over photon energy. The dip is the lowest clear local minimum from 390 to 750 nm, and its place is only rough.", "The lowest plasmon is taken as the first energy at which ε₁ rises through zero with an ε₂ under 2, or under 5 if that zero is sharp. The strongest peak of energy loss can lie far higher. Over 8 eV ε₁ often grazes zero, so the plasmon can be many eV wide, and another zero could have counted. Its energy hasn't been tested against measurement."], "structure": {"cell": {"a": 4.4, "c": 30.024}, "sites": [["Ba", "2g", 0, 0, 0.0749], ["Ba", "2g", 0, 0, 0.2489], ["Ba", "2g", 0, 0, 0.4136], ["Pd", "1c", "1/3", "2/3", 0], ["Pd", "1e", "2/3", "1/3", 0], ["Pd", "2h", "1/3", "2/3", 0.3306], ["Ga", "1d", "1/3", "2/3", 0.5], ["Ga", "1f", "2/3", "1/3", 0.5], ["Ga", "2h", "1/3", "2/3", 0.1618], ["Ga", "2i", "2/3", "1/3", 0.162], ["Ga", "2i", "2/3", "1/3", 0.3309]], "relaxed_in": "r²SCAN", "starting_structure": "a calculated one from the Alexandria database"}, "values": {"unscreened_plasma_energy_of_free_electrons_eV": 3.26, "least_unscreened_plasma_energy_over_polarisations_eV": 1.21, "polarisation_of_plasmon_and_onset": "across c", "lowest_plasmon_eV": 9.85, "interband_onset_eV": null, "reflectance_percent": {"450 nm": 38, "550 nm": 49, "633 nm": 56, "650 nm": 58}, "permittivity_at_633_nm": {"ε1": -5.6, "ε2": 12}, "dip_in_reflectance": {"wavelength_nm": 460, "reflectance_percent": 38}, "interband_ε2": {"0.5 eV": 26, "0.75 eV": 29, "1 eV": 24, "1.25 eV": 16, "1.5 eV": 23, "2 eV": 11, "3 eV": 8.1, "5 eV": 5.8}, "plasmonic_quality_−ε1/ε2_at_633_nm": 0.47, "colour_CIELAB": {"L*": 75, "a*": 2, "b*": 12, "C*": 12}, "sunlight_absorbed_by_an_opaque_piece_percent": 48, "daylight_through_a_10_nm_film_percent": 40, "width_of_hyperbolic_range_eV": 0.0, "absorption_of_a_small_sphere_in_water_um2_per_um3": {"400 to 700 nm": 22, "700 to 1350 nm": 6.0}, "mean_interband_ε2_from_800_to_2500_nm": 24}, "ground_state": {"method": "r²SCAN", "program": "dft", "energy_above_hull_meV_per_atom": 81, "magnetic_order": "none"}, "notes_on_the_results": {"notes": ["The free electrons' plasma energy is 3.26 eV (3.9 across c and 1.2 along c). The plasmon is given for light polarised across c, where the crystal conducts best. That polarisation's ε₁ first rises through zero at 1.25 eV, but with an ε₂ of 20 that is too damped to count as a plasmon. The lowest zero that is sharp, or has little loss, is the plasmon at 9.85 eV.", "Up to 8 eV, the mean ε₂ of the transitions between bands has local peaks of 26 at 1.6 eV and 9.3 at 3.4 eV. For light polarised across c, the ε₂ of the transitions between bands is already over 1 at 0.3 eV, the lowest energy that is looked at, so no onset is given. A clear window, in which it stays under 1 just above the plasmon, is looked for only where the plasmon lies under 5 eV.", "At 633 nm, by axis, ε is −9.5 + 13i across c and 2.1 + 9.7i along c. Depending on the polarisation, it reflects 65% across c and 38% along c, a contrast of 27 points.", "The absorption of a small sphere of it in water has no strong, clear peak between 0.5 and 5 eV, but rises to 100 μm² per μm³ by 5 eV. The sphere's plasmon needs ε₁ near −3.5 and a small ε₂.", "From 1.57 eV to 4.99 eV, ε₁ is negative for one polarisation and positive for another, and that is the widest of several such stretches. But to count as hyperbolic it has to be larger in size than ε₂ in both, and no such range is 0.05 eV wide. Within that stretch it comes nearest at 2.38 eV, where ε is −5.5 + 9.3i across c and 3.0 + 5.0i along c."]}, "run_times": {"this_property": ["r²SCAN single point with independent-particle optics (18 atoms, 200 k-points, 307 bands, k·p interpolation between the k-points): 18 min on 4 vCPUs (Intel Xeon)."]}}